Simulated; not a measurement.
{"formula": "ZnB3O4(OH)3", "space_group": "P2_1/c", "property": "electric field gradients and quadrupole couplings", "method": {"name": "r²SCAN", "program": "dft", "known_error": "In our tests on 74 crystals, 83 quadrupole couplings of various elements lay typically 10% from the measured ones, and within 25% four times in five, though small ones can be far off."}, "notes": ["The gradients are for atoms at rest. Vzz is the tensor's principal value of largest size. A coupling is the size of eQVzz/h, for the isotope's tabulated quadrupole moment Q (Stone, IAEA, INDC(NDS)-0833, 2021). A site's number counts its element's sites in the structure's order.", "Our tests had no ²H. Where water or a CH₃, NH₃ or NH₄ group turns, a measured coupling is an average, and can be far smaller.", "The remaining notes are on the crystal's structure and ground state.", "The gap in r²SCAN is typically 20 to 30% too narrow, by our tests."], "caution": "Some of these results are doubtful; see the notes after them.", "values": {"sites": {"Zn": {"Vzz_1e21_V_per_m2": 4.26, "asymmetry": 0.2, "isotope": "67Zn", "quadrupole_coupling_size_MHz": 12.6, "highest_NQR_line_MHz": 3.74}, "H1": {"Vzz_1e21_V_per_m2": 3.8, "asymmetry": 0.09, "isotope": "2H", "quadrupole_coupling_size_MHz": 0.263, "highest_NQR_line_MHz": 0.203}, "H2": {"Vzz_1e21_V_per_m2": 2.94, "asymmetry": 0.12, "isotope": "2H", "quadrupole_coupling_size_MHz": 0.203, "highest_NQR_line_MHz": 0.159}, "H3": {"Vzz_1e21_V_per_m2": 3.24, "asymmetry": 0.13, "isotope": "2H", "quadrupole_coupling_size_MHz": 0.224, "highest_NQR_line_MHz": 0.175}, "B1": {"Vzz_1e21_V_per_m2": -0.65, "asymmetry": 0.71, "Vzz_axis": "at 14° to its shortest bond (to O)", "isotope": "11B", "quadrupole_coupling_size_MHz": 0.641, "highest_NQR_line_MHz": 0.347}, "B2": {"Vzz_1e21_V_per_m2": 2.45, "asymmetry": 0.28, "Vzz_axis": "at 88° to its shortest bond (to O)", "isotope": "11B", "quadrupole_coupling_size_MHz": 2.41, "highest_NQR_line_MHz": 1.22}, "B3": {"Vzz_1e21_V_per_m2": -0.39, "asymmetry": 0.5, "Vzz_axis": "at 15° to its shortest bond (to O)", "isotope": "11B", "quadrupole_coupling_size_MHz": 0.386, "highest_NQR_line_MHz": 0.201}, "O1": {"Vzz_1e21_V_per_m2": -7.95, "asymmetry": 0.73, "isotope": "17O", "quadrupole_coupling_size_MHz": 4.92, "highest_NQR_line_MHz": 1.36}, "O2": {"Vzz_1e21_V_per_m2": -12.5, "asymmetry": 0.82, "isotope": "17O", "quadrupole_coupling_size_MHz": 7.74, "highest_NQR_line_MHz": 2.11}, "O3": {"Vzz_1e21_V_per_m2": 9.5, "asymmetry": 0.16, "isotope": "17O", "quadrupole_coupling_size_MHz": 5.88, "highest_NQR_line_MHz": 1.75}, "O4": {"Vzz_1e21_V_per_m2": 9.33, "asymmetry": 0.81, "isotope": "17O", "quadrupole_coupling_size_MHz": 5.77, "highest_NQR_line_MHz": 1.58}, "O5": {"Vzz_1e21_V_per_m2": -12.6, "asymmetry": 0.56, "isotope": "17O", "quadrupole_coupling_size_MHz": 7.82, "highest_NQR_line_MHz": 2.23}, "O6": {"Vzz_1e21_V_per_m2": 8.27, "asymmetry": 0.3, "isotope": "17O", "quadrupole_coupling_size_MHz": 5.12, "highest_NQR_line_MHz": 1.51}, "O7": {"Vzz_1e21_V_per_m2": -12.2, "asymmetry": 0.63, "isotope": "17O", "quadrupole_coupling_size_MHz": 7.56, "highest_NQR_line_MHz": 2.12}}}, "structure": {"cell": {"a": 6.839, "b": 9.768, "c": 8.658, "beta": 122.05}, "sites": [["Zn", "4e", 0.222, 0.2145, 0.1532], ["H", "4e", 0.2218, 0.0784, 0.4], ["H", "4e", 0.3007, 0.0274, -0.0259], ["H", "4e", 0.4316, 0.6587, 0.7874], ["B", "4e", 0.107, 0.6632, 0.2123], ["B", "4e", 0.2345, 0.6717, 0.9858], ["B", "4e", 0.4215, 0.5106, 0.2499], ["O", "4e", 0.0776, 0.7095, 0.0331], ["O", "4e", 0.1281, 0.1531, 0.321], ["O", "4e", 0.2274, 0.7236, 0.8379], ["O", "4e", 0.2273, 0.5351, 0.2684], ["O", "4e", 0.3563, 0.0654, 0.0968], ["O", "4e", 0.395, 0.5746, 0.0864], ["O", "4e", 0.4502, 0.1392, 0.7415]], "relaxed_in": "r²SCAN", "starting_structure": "a measured one from the Crystallography Open Database"}, "ground_state": {"method": "r²SCAN", "program": "dft", "energy_above_hull_meV_per_atom": 1, "magnetic_order": "none"}, "notes_on_the_results": {"notes": ["By Löwdin's projections, B1's p orbital along the axis of Vzz holds 0.60 electrons, and the two across it 0.57 each on average; B2's p orbital along the axis of Vzz holds 0.53 electrons, and the two across it 0.62 each on average; B3's p orbital along the axis of Vzz holds 0.59 electrons, and the two across it 0.58 each on average. These counts move charge from anions to cations, so they compare only between sites with like neighbours, and to about 0.03 electron. In our tests an imbalance of under 0.2 electron followed the gradient poorly.", "Where the asymmetry is near 1, Vzz's sign and axis say little."]}, "run_times": {"this_property": ["r²SCAN single point with electric field gradients (56 atoms, 80 k-points): 17 s on 16 vCPUs (AMD EPYC).", "r²SCAN single point (56 atoms, 80 k-points): 34 s on 16 vCPUs (AMD EPYC).", "Together these used 14 vCPU-minutes."]}}